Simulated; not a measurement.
{"step": "SiCl4* → SiCl3* + Cl*", "covered_by": "O*, 3 in the cell, or 2.4 a nm²", "face": "tetragonal WSi₂(112)", "about": "Part of a network of reactions for the thermal atomic layer deposition of WSi2 on itself. The slab was cut from the crystal at rev-vdW-DF2's lattice (a = 3.226, c = 7.858 Å), and is 8.4 Å thick, with its lowest 57% of atoms held and Si outermost. In rev-vdW-DF2 it had the lowest surface energy of 19 endings of 9 low-index faces that aren't polar, each in its smallest cell, at chemical potentials midway between those of the film's equilibria with its two neighbouring solids. In rev-vdW-DF2's tests of this slab with Cl, CO and an adatom, a finer k-mesh than the energies' moved an energy of adsorption by up to 0.005 eV (0.3%), a wider cell (where the site was the same) by 0.04 eV (2.4%), and more held layers by 0.09 eV (5.5%), where the percentages are of those energies' mean size. Its outer atoms shift off their symmetric places, in patterns that lie within 0.02 eV a cell of one another. The film is taken to be this form of the crystal, though it may grow in another, or be amorphous.", "method": "Plane-wave PAW DFT in our DFT code. rev-vdW-DF2 made the structures and vibrations, from starts that learned potentials proposed, and r²SCAN+rVV10, optB88-vdW and RPBE are single points on those structures. optB88-vdW is close kin to rev-vdW-DF2, so their agreement shows little. RPBE has no dispersion, so it binds large fragments too weakly, to the slab and to each other. A star marks what is adsorbed. Energies are electronic, with no zero-point energy unless they say so. PET-MAD ran with D3 dispersion. The slab is W24Si60, with its lowest 48 atoms held, in a cell of 1.24 nm² by 27.5 Å, with a dipole correction. Its k-mesh is 2×2 shifted for structures and 3×3 for energies, which are extrapolated from a Gaussian smearing of 0.2 eV. Each energy had a search for lower electronic states. rev-vdW-DF2's also tested for a magnet, and the other methods have spin only where it found one. In a bond or a structure the slab's atoms are marked (s) and the layer's (l), and z is from the slab's highest atom under the layer alone. Atoms count as bonded within 1.22 times the sum of their covalent radii plus 0.1 Å, and hollows of different stacking aren't told apart. Wavenumbers are with the slab held still, so by the reduced mass the stretch of a bond to one of its atoms is too low, by up to about half where that atom is much the lighter. The layer is held still too, so the stretch of a heavy atom's bond to one of its light atoms can be several times too low. The layer's copies are spectators, and whatever the equation names is added to them. Every structure has that same count, which stay whole on the slab but are arranged anew, and its energy is taken against the layer alone, as its own search arranged it, which needn't be the lowest way. What is added can squeeze the spectators into the rest of a small cell, which can cost more than on a wide face at this coverage. Only a metal atom that is added, bare or in a complex, may bond to spectators, and not if one of its ligands is their like. Any other bond to one counts as another species, and so as another step. Whether such a layer would form, or last at a process's temperature, isn't tested here. Each reactant and product is at its lowest found, in a cell of its own with the whole layer. But SiCl4* was sought by landing the free molecule, so a lower form may lie behind a barrier. A path may pass through such a form, and the values still count from the given one.", "the_layer_alone_in_rev-vdW-DF2": {"copies_by_their_bonds": {"O to 2 Si": 2, "O to 2 Si and 1 W": 1}}, "search": "The learned potential PET-MAD began 18 scans and 40 guesses with the bonds half made, tried tops in 80 further arrangements of the spectators, and refined the lowest. DFT tried 3 of its lowest paths, and a lower one may exist. Moves between sites, of the spectators too, are taken to be faster than the step.", "known_errors": ["Against 15 barriers of small molecules on Ru, Rh, Ir and NiAl, derived from measurements (three are those of functionals that match molecular beams, one of them RPBE), the mean absolute error was 0.41 eV (46% of the mean size) in rev-vdW-DF2, 0.50 (55%) in r²SCAN+rVV10, 0.35 (39%) in optB88-vdW and 0.16 (18%) in RPBE. On average rev-vdW-DF2 put the 7 from the gas 0.56 eV (77%) too low, the 5 splittings on the surface 0.29 eV (31%) too low and the 3 recombinations 0.28 eV (22%) too high. In rev-vdW-DF2, 29 differences between them of over 0.2 eV (0.87 on average) were 58% off, and 86% had the right sign. So rev-vdW-DF2 missed our pass mark (0.2 eV and 25%, with differences under 50% off and 85% right in sign). RPBE met it. Trends between faces are barely tested. No measured case had a halogen, a precursor or a large ligand, or was on Mo or a silicide.", "That check is of clean faces. Among spectators only two values were checked, water's binding among O on Ru and CO's barrier to burning among O on Rh (with 0.44 of a layer, against the measured 0.5), and the mean absolute error was 0.18 eV (20% of the mean size) in rev-vdW-DF2, 0.33 (37%) in r²SCAN+rVV10, 0.18 (21%) in optB88-vdW and 0.27 (30%) in RPBE. These are too few for a pass.", "A lower arrangement may exist. A fragment that is no step's reactant has seldom had such a start.", "Of 161 random states and tops on covered faces, a search twice as long from another seed found one lower by over 0.1 eV for 29 (18%), by 1.12 eV at most, and only a higher one for 25. It found one for 1 of the 2 that had none.", "In 14 random cases with no spin in the narrower cells, VASP's r²SCAN+rVV10 gave the saddles' heights over their two ends within 0.008 eV of this program's on average (1.0% of their mean size), and 0.04 eV at worst."], "outcome": "The top is a saddle that was converged on DFT's forces, with a negative curvature along its mode. DFT relaxations from its two sides gave the structures before and after it. Those could stop at 0.05 eV/Å, so either may be a shelf and no true minimum.", "top_above_the_reactants_eV": {"covered": {"r²SCAN+rVV10": 1.02, "optB88-vdW": 0.97, "RPBE": 1.12}, "clean": {"rev-vdW-DF2": 0.43, "r²SCAN+rVV10": 0.55, "optB88-vdW": 0.43, "RPBE": 0.76}}, "top_above_the_free_molecule_eV": {"covered": {"r²SCAN+rVV10": 0.56, "RPBE": 1.36, "signs": "agree"}, "clean": {"rev-vdW-DF2": 0.02, "r²SCAN+rVV10": 0.12, "optB88-vdW": -0.08, "RPBE": 0.99}}, "top_above_the_products_eV": {"covered": {"rev-vdW-DF2": 2.49, "r²SCAN+rVV10": 2.67, "optB88-vdW": 2.72, "RPBE": 2.59, "range": "0.23 eV, 9% of their mean size (0.23 eV without RPBE)"}, "clean": {"rev-vdW-DF2": 1.95, "r²SCAN+rVV10": 2.19, "optB88-vdW": 1.95, "RPBE": 2.19}}, "reaction_energy_eV": {"covered": {"rev-vdW-DF2": -1.61, "r²SCAN+rVV10": -1.64, "optB88-vdW": -1.75, "RPBE": -1.47, "range": "0.28 eV, 17% of their mean size (0.14 eV without RPBE)", "signs": "agree"}, "clean": {"rev-vdW-DF2": -1.52, "r²SCAN+rVV10": -1.64, "optB88-vdW": -1.52, "RPBE": -1.43}}, "rise_of_the_top_from_the_clean_face_eV": {"r²SCAN+rVV10": 0.43, "optB88-vdW": 0.5, "RPBE": 0.38, "signs": "agree"}, "rates": {"about": "By transition-state theory, at kT/h over the highest in free energy of the top and the two sides, with no tunnelling, diffusion or count of equivalent paths. Where two fragments meet, a constant is per site, and is to be multiplied by both coverages. The adsorbate's atoms vibrate harmonically on a rigid slab, with imaginary modes and those under 50 cm⁻¹ raised to that, which understates the entropy of what is loosely bound. They leave out the layer's own vibrations and the entropy of its arrangements.", "°C": [200, 300, 400], "forward": {"rev-vdW-DF2_zero_point_change_to_the_top_eV": -0.03, "rev-vdW-DF2_prefactor_over_the_top_at_300_°C_per_s": "2.5e+12", "log10_rate_constant_per_s": {"rev-vdW-DF2": [3.4, 5.0, 6.1], "r²SCAN+rVV10": [1.8, 3.7, 5.0], "optB88-vdW": [2.4, 4.2, 5.4], "RPBE": [0.8, 2.9, 4.3], "range": [2.6, 2.1, 1.8], "range_without_RPBE": [1.6, 1.3, 1.1]}}, "backward": {"rev-vdW-DF2_zero_point_change_to_the_top_eV": -0.02, "rev-vdW-DF2_prefactor_over_the_top_at_300_°C_per_s": "7.3e+12", "log10_rate_constant_per_s": {"rev-vdW-DF2": [-13.4, -8.8, -5.6], "r²SCAN+rVV10": [-15.3, -10.4, -6.9], "optB88-vdW": [-15.9, -10.8, -7.3], "RPBE": [-14.5, -9.7, -6.3], "range": [2.5, 2.0, 1.7], "range_without_RPBE": [2.5, 2.0, 1.7]}}, "from_the_gas": {"about": "Of an ideal gas that is trapped at every collision, and then either leaves or takes this step, on 15 sites a nm². It assumes a free way to where the path begins, which may be a ready hole in the layer, so the real chance may be orders of magnitude lower.", "collisions_per_site_and_s_at_10_Pa": [6200.0, 5600.0, 5200.0], "log10_chance_per_collision_if_the_way_in_is_free": {"rev-vdW-DF2": [-8.3, -7.3, -6.5], "r²SCAN+rVV10": [-9.5, -8.3, -7.4], "optB88-vdW": [-8.0, -7.1, -6.4], "RPBE": [-18.1, -15.4, -13.5], "range": [10.1, 8.3, 7.1], "range_without_RPBE": [1.5, 1.2, 1.0]}}}, "in_rev-vdW-DF2": {"apart": {"SiCl4*": "it lies clear of the slab", "Cl*": "Cl to 1 Si", "SiCl3*": "Si to 1 Si"}, "along_the_path": {"before": {"eV_against_the_top_on_the_structures_mesh": -0.77, "parting_Si2–Cl3_Å": 2.04, "bonded": "it lies clear of the slab"}, "top": {"eV_against_the_top_on_the_structures_mesh": 0.0, "parting_Si2–Cl3_Å": 2.2, "bonded": "Cl to 1 Si"}, "after": {"eV_against_the_top_on_the_structures_mesh": -1.47, "parting_Si2–Cl3_Å": 3.88, "bonded": "Si to 1 Si; Cl to 1 Si (×2)"}}, "at_the_top": {"bonds_to_the_slab_Å": {"Cl3–Si(s)": [2.48]}, "own_bonds_Å": {"Cl1–Si2": 2.11, "Si2–Cl3": 2.2, "Si2–Cl4": 2.06, "Si2–Cl5": 2.08}, "bader_charge_e": -0.28, "bader_charges_e": {"Cl1": -0.68, "Si2": 2.5, "Cl3": -0.67, "Cl4": -0.72, "Cl5": -0.7}, "work_function_eV": {"the_layer_alone": 4.71, "with_it": 4.81}, "wavenumbers_cm-1": "150i 26 29 41 59 69 99 142 155 207 217 257 433 483 531", "to_the_nearest_spectators_Å": ["Cl1–O(l) 4.10", "Cl3–O(l) 4.15", "Cl1–O(l) 4.77"], "structure_Å": "Cl1 0.00 0.00 2.55; Si2 -2.04 0.50 2.66; Cl3 -2.71 2.56 2.24; Cl4 -3.38 -1.05 2.41; Cl5 -2.15 0.79 4.71; Si(s) -2.84 2.98 -0.20; O(l) 2.41 -2.73 0.67; O(l) 0.40 4.49 0.29; O(l) 2.76 3.49 0.82"}}, "notes": ["On the clean face, the saddle's mode hardly changes the reacting Cl–Si distance, so it's mainly another motion, such as a turn, a slide or an approach to the slab.", "The two faces' tops are bound in unlike ways, so their difference includes a change of path.", "In RPBE the reactant lies above the free molecule at this structure, so barriers and rates from that state mean little there."], "notes_on_the_results": {"doubts": ["Cl*, with the layer, moves an atom of the slab by about 1.36 Å, so it doesn't simply lie on the face as that was cut."]}, "run_times": ["a search for a fragment's layers with the learned potential PET-MAD (113 atoms): 4,256 s on 16 vCPUs (AMD EPYC).", "anneals by molecular dynamics, and relaxations with a learned potential, and not DFT (87 atoms): 107 s on one shared H100.", "relaxations with a learned potential, and not DFT (87 atoms): 2 s on one shared H100.", "rev-vdW-DF2 relaxation of a slab in our DFT code, 5 runs (87 atoms): 78 to 126 s each on 16 vCPUs (AMD EPYC, Intel Xeon).", "rev-vdW-DF2 single point on a slab in our DFT code, with a search for lower electronic states, 4 runs (87 to 92 atoms): 45 to 337 s each on 16 vCPUs (AMD EPYC, Intel Xeon).", "a search for a fragment's poses with the learned potential PET-MAD (89 atoms): 364 s on 16 vCPUs (AMD EPYC).", "a search for a step's saddles with the learned potential PET-MAD, 2 runs (89 to 92 atoms): 1,488 to 1,785 s each on 16 vCPUs (AMD EPYC).", "a search for a fragment's poses among spectators with the learned potential PET-MAD (92 atoms): 331 s on 16 vCPUs (AMD EPYC).", "rev-vdW-DF2 search for a saddle and its ends in our DFT code, with the learned potential PET-MAD choosing the steps (92 atoms): 804 s on 16 vCPUs (AMD EPYC).", "r²SCAN+rVV10 single point on a slab in our DFT code, with a search for lower electronic states, 2 runs (87 to 92 atoms): 101 to 123 s each on 16 vCPUs (AMD EPYC).", "optB88-vdW single point on a slab in our DFT code, with a search for lower electronic states, 2 runs (87 to 92 atoms): 43 to 111 s each on 16 vCPUs (AMD EPYC, Intel Xeon).", "RPBE single point on a slab in our DFT code, with a search for lower electronic states, 2 runs (87 to 92 atoms): 35 to 55 s each on 16 vCPUs (AMD EPYC, Intel Xeon).", "rev-vdW-DF2 force constants of an adsorbate by finite differences in our DFT code (92 atoms): 879 s on 16 vCPUs (AMD EPYC)."]}